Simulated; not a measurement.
{"formula": "CdGeAs2", "space_group": "I-42d", "property": "the elastic constants, and the bulk, shear and Young's moduli, in a hybrid", "method": {"name": "small strains in a hybrid, starting from the crystal as relaxed in HSEsol", "program": "dft", "run_in": "HSEsol", "as_run": ["The DFT code strained the relaxed crystal in HSEsol. Its stresses are corrected for a coarse k-mesh by runs of r²SCAN."], "in_general": "The crystal is strained slightly along each independent direction, in the hybrid that relaxed it and its own magnetic order. Each cell's atoms are relaxed on a coarse k-mesh, and r²SCAN's change of stress on a fine one corrects for that, except in a magnetic or correlated insulator, or where a strain nearly closes r²SCAN's gap. The moduli are Hill's means at 0 K. The DFT code relaxes the crystal and each strained cell's atoms, and gives the stresses. Our own scripts combine them and fit the constants."}, "notes": ["The DFT code strained the relaxed crystal in HSEsol. Its stresses are corrected for a coarse k-mesh by runs of r²SCAN."], "values": {"bulk_modulus_in_GPa": 67, "shear_modulus_in_GPa": 34, "Young's_modulus_in_GPa": 87}, "structure": {"cell": {"a": 5.914, "c": 11.223}, "sites": [["Cd", "4a", 0, 0, 0], ["Ge", "4b", 0, 0, 0.5], ["As", "8d", 0.2782, 0.25, 0.125]], "relaxed_in": "HSEsol", "starting_structure": "a calculated one from the Materials Project"}, "notes_on_the_results": {"notes": ["Elastic constants in GPa (atoms relaxed under strains of about 1%, x along a and y in the plane of a and b): C₁₁ = 101, C₁₂ = 51.3, C₁₃ = 53.1, C₃₃ = 90.4, C₄₄ = 45.5, C₆₆ = 44.2.", "A polycrystal, by Hill's mean: bulk modulus 67.4 GPa, shear modulus 33.9 GPa, Young's modulus 87.1 GPa, Poisson's ratio 0.28.", "Held at the hybrid's lattice and not its own, and with its atoms relaxed, r²SCAN gives a bulk modulus of 70.2 GPa and a shear modulus of 31.5 GPa."]}, "run_times": {"this_calculation": ["r²SCAN relaxation in a fixed cell for the elastic constants, 5 runs (8 atoms, 12×12×12 k-mesh): from 32 s (1 step) to 5.2 min (5 steps) on 16 vCPUs, summing to 13 min.", "HSEsol relaxation in a fixed cell for the elastic constants, 4 runs (8 atoms, 75 k-points, 4 steps): 5.0 to 9.1 min each on 16 vCPUs, summing to 29 min.", "r²SCAN single point for the elastic constants, 4 runs (8 atoms, 75 k-points): 11 to 13 s each on 4 vCPUs (Intel Xeon), summing to 48 s.", "r²SCAN single point for the elastic constants, 4 runs (8 atoms, 12×12×12 k-mesh): 23 to 67 s each on 16 vCPUs, summing to 2.8 min.", "Together these used 12 vCPU-hours."]}}